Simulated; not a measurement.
{"conductor": "Al (fcc)", "boundary": "Σ11 (113)[1-10] symmetric tilt boundary", "disorientation_deg": 50.5, "guest": "Si", "series": ["The resistance that guests add to the Σ11 (113)[1-10] symmetric tilt boundary of Al (fcc)", "The resistance that Si adds to conductors' grain boundaries"], "method": "Landauer transmission at zero bias between two semi-infinite perfect crystals, from plane-wave PAW DFT in our DFT code, in r²SCAN, PBEsol and LAK (the meta-GGA of Lebeda, Aschebrock and Kümmel), all on one structure. The junction's potential comes from a slab of 39 atoms, with about 15 Å or more of each crystal, k-points that span 38 Å or more, a Gaussian smearing of 0.1 eV and no search for lower electronic states. Each crystal's potential comes from a bulk run of its own. The plane waves fade out smoothly around 300 eV in r²SCAN, 300 eV in PBEsol and 570 eV in LAK. The conductance per area, G, is averaged over the electrons' energies at 300 K, with the atoms at rest, and is summed over 2,631 inequivalent k-points in r²SCAN, which the program refined. With G₁ and G₂ the perfect crystals' ballistic conductances, the specific resistance is 1/G − (1/G₁ + 1/G₂)/2, a formula that takes the arriving electrons' directions to be randomised. 1 fΩ m² is 10⁻¹⁵ Ω m². Those sizes and methods are of the cell with 7.56 guests per nm². The clean boundary has the same cutoffs, in its own repeat.", "structure_found_by": "The clean boundary is flat, ordered and at 0 K. 2,033 trials on interatomic potentials, ranked by the learned potential PET-MAD, proposed its forms. r²SCAN relaxed the best in a periodic bicrystal, whose boundaries are about 13 Å apart, and this is the lowest that ended soundly, or the simplest that ties with it. It was then set between two perfect crystals at r²SCAN's lattice, which were held at the offset of that bicrystal's grains, and r²SCAN relaxed the 18 Å between them again, in a slab with about 7 Å or more of each. At 1.08 guests per nm², a learned potential proposed the guest's sites, r²SCAN relaxed 6 of them, and the lowest sound one was taken. Each denser cell starts from that site in a smaller repeat, with no new search, so it needn't be the lowest form at its coverage, and whether it would form wasn't calculated. Every cell was relaxed as a bicrystal with guests at one of its two boundaries, whose grains could part and slide, and then between perfect crystals as the clean one was. The guests are an ordered array, and not a random one. The dilute guest had no moment over 0.1 μB, so no cell has spin.", "tests": "On 15 ordered grain boundaries in 11 conductors, 25 Å of each crystal in the slab changed the resistance by at most 0.5%. Relaxing a region about 10 Å thicker around each of those boundaries changed its resistance by at most 2%. As a second code, SIESTA with TBtrans repeated 200 of our smaller ordered boundaries in PBEsol, on the same structures and by the same formula. Of those, 95 had a guest, and 183 were drawn at random. It gave no result on 2 more. Our DFT code's whole resistance differed from SIESTA's by a median 1.3%, and by at most 20%. In seven null tests, in which the guest was the host's own atom in a shaken supercell, the resistance came within 1.5% of the clean boundary's, and our margin for a real change is twice that. Without the refined run, what the guests add in the main method moved by a median 0.2% of the clean boundary's resistance, and by at most 3%, in 51 cells of 19 cases. A null test at copper's coherent twin was then 3.6% off, so without that run the margin is 7% at a boundary that reflects under a tenth.", "lab_check": "We found no usable measurement of what a known amount of an impurity adds to a boundary's resistance. On elemental metals' clean boundaries this method missed its lab check, as in earlier studies, since real polycrystals resisted up to several times as much.", "the_dilute_site": {"about": "In r²SCAN, PBEsol and RPBE, on r²SCAN's structures, scaled to each method's lattice, at a fixed length and at 0 K. A negative energy favours the boundary over the guest's lowest site in the bulk. In 20 tests, twice the area moved such an energy by about 0.04 eV on average (3 to 6% of the mean size), and by 0.2 eV at most. The lab check above isn't of these energies.", "sort": "in place of Al", "distance_from_the_boundary's_plane_A": 1.38, "segregation_energy_eV": {"r²SCAN": -0.16, "PBEsol": -0.1, "RPBE": -0.1}}, "by_coverage": [{"guests_per_nm2": 1.08, "guests'_spacing_along_their_rows_and_between_those_A": [9.4, 9.9], "doubts": ["Some of these results are doubtful; see the notes after them."], "results": {"r²SCAN": {"specific_resistance_fOhm_m2": 0.349, "conductance_per_fOhm_m2": 0.9569, "perfect_crystal's_ballistic_conductance_per_fOhm_m2": 1.44, "percent_of_channels_reflected": 33.4, "program's_estimate_of_the_k_sum's_error_in_the_conductance_percent": 0.7}, "PBEsol": {"specific_resistance_fOhm_m2": 0.292, "conductance_per_fOhm_m2": 1.05, "perfect_crystal's_ballistic_conductance_per_fOhm_m2": 1.52, "percent_of_channels_reflected": 30.7, "program's_estimate_of_the_k_sum's_error_in_the_conductance_percent": 0.8}, "LAK": {"specific_resistance_fOhm_m2": 0.363, "conductance_per_fOhm_m2": 0.9327, "perfect_crystal's_ballistic_conductance_per_fOhm_m2": 1.41, "percent_of_channels_reflected": 33.8, "program's_estimate_of_the_k_sum's_error_in_the_conductance_percent": 0.7}}, "clean_boundary's_specific_resistance_fOhm_m2": {"r²SCAN": 0.347, "PBEsol": 0.29, "LAK": 0.361}, "added_resistance_fOhm_m2": {"r²SCAN": 0.002, "PBEsol": 0.002, "LAK": 0.002}, "added_as_percent_of_the_clean": {"r²SCAN": 1, "PBEsol": 1, "LAK": 1}, "agreement": "The change is within our margin of 3% in every method.", "in_r²SCAN": {"guest's_neighbours_within_1.25_times_its_shortest_bonds_A": {"Al": [2.61, 2.75, 2.76, 2.76, 2.76, 2.76, 2.79, 2.79, 2.87, 2.92, 2.93]}, "widening_over_the_clean_boundary_A": -0.02, "grains'_slide_from_the_start_A": 0.01, "largest_change_in_a_distance_under_3.5_A_from_the_start_A": 0.01, "guest's_Bader_charge_e": "left out, as the program doubted its basins"}, "notes_on_the_results": {"doubts": ["In r²SCAN and PBEsol and LAK this cell or the clean one lacks the second, refined self-consistent run, so their difference is less sure."]}}, {"guests_per_nm2": 2.52, "guests'_spacing_along_their_rows_and_between_those_A": [6.3, 6.3], "doubts": ["Some of these results are doubtful; see the notes after them."], "results": {"r²SCAN": {"specific_resistance_fOhm_m2": 0.359, "conductance_per_fOhm_m2": 0.949, "perfect_crystal's_ballistic_conductance_per_fOhm_m2": 1.44, "percent_of_channels_reflected": 34.0, "program's_estimate_of_the_k_sum's_error_in_the_conductance_percent": 0.7}, "PBEsol": {"specific_resistance_fOhm_m2": 0.3, "conductance_per_fOhm_m2": 1.042, "perfect_crystal's_ballistic_conductance_per_fOhm_m2": 1.52, "percent_of_channels_reflected": 31.3, "program's_estimate_of_the_k_sum's_error_in_the_conductance_percent": 0.6}, "LAK": {"specific_resistance_fOhm_m2": 0.374, "conductance_per_fOhm_m2": 0.9245, "perfect_crystal's_ballistic_conductance_per_fOhm_m2": 1.41, "percent_of_channels_reflected": 34.5, "program's_estimate_of_the_k_sum's_error_in_the_conductance_percent": 0.7}}, "clean_boundary's_specific_resistance_fOhm_m2": {"r²SCAN": 0.347, "PBEsol": 0.29, "LAK": 0.361}, "added_resistance_fOhm_m2": {"r²SCAN": 0.012, "PBEsol": 0.01, "LAK": 0.013}, "added_as_percent_of_the_clean": {"r²SCAN": 3, "PBEsol": 4, "LAK": 4}, "agreement": "All 3 methods with a value have it raise the resistance, by 3% to 4%.", "in_r²SCAN": {"guest's_neighbours_within_1.25_times_its_shortest_bonds_A": {"Al": [2.62, 2.75, 2.75, 2.75, 2.77, 2.77, 2.8, 2.8, 2.88, 2.91, 2.91]}, "widening_over_the_clean_boundary_A": -0.04, "grains'_slide_from_the_start_A": 0.02, "largest_change_in_a_distance_under_3.5_A_from_the_start_A": 0.05, "guest's_Bader_charge_e": "left out, as the program doubted its basins"}, "notes_on_the_results": {"doubts": ["In r²SCAN and PBEsol and LAK this cell or the clean one lacks the second, refined self-consistent run, so their difference is less sure."]}}, {"guests_per_nm2": 7.56, "guests'_spacing_along_their_rows_and_between_those_A": [2.8, 4.7], "doubts": ["Some of these results are doubtful; see the notes after them."], "results": {"r²SCAN": {"specific_resistance_fOhm_m2": 0.396, "conductance_per_fOhm_m2": 0.9161, "perfect_crystal's_ballistic_conductance_per_fOhm_m2": 1.44, "percent_of_channels_reflected": 36.3, "program's_estimate_of_the_k_sum's_error_in_the_conductance_percent": 0.6}, "PBEsol": {"specific_resistance_fOhm_m2": 0.335, "conductance_per_fOhm_m2": 1.006, "perfect_crystal's_ballistic_conductance_per_fOhm_m2": 1.52, "percent_of_channels_reflected": 33.7, "program's_estimate_of_the_k_sum's_error_in_the_conductance_percent": 0.6}, "LAK": {"specific_resistance_fOhm_m2": 0.413, "conductance_per_fOhm_m2": 0.891, "perfect_crystal's_ballistic_conductance_per_fOhm_m2": 1.41, "percent_of_channels_reflected": 36.8, "program's_estimate_of_the_k_sum's_error_in_the_conductance_percent": 0.6}}, "clean_boundary's_specific_resistance_fOhm_m2": {"r²SCAN": 0.347, "PBEsol": 0.29, "LAK": 0.361}, "added_resistance_fOhm_m2": {"r²SCAN": 0.05, "PBEsol": 0.045, "LAK": 0.052}, "added_as_percent_of_the_clean": {"r²SCAN": 14, "PBEsol": 15, "LAK": 15}, "agreement": "All 3 methods with a value have it raise the resistance, by 14% to 15%.", "in_r²SCAN": {"guest's_neighbours_within_1.25_times_its_shortest_bonds_A": {"Al": [2.58, 2.72, 2.72, 2.76, 2.76, 2.78, 2.84, 2.89, 2.89], "Si": [2.82, 2.82]}, "widening_over_the_clean_boundary_A": -0.17, "grains'_slide_from_the_start_A": 0.03, "largest_change_in_a_distance_under_3.5_A_from_the_start_A": 0.09, "guest's_Bader_charge_e": "left out, as the program doubted its basins"}, "notes_on_the_results": {"doubts": ["In r²SCAN and PBEsol and LAK this cell or the clean one lacks the second, refined self-consistent run, so their difference is less sure."]}}], "the_boundary": {"about": "In r²SCAN, for the clean boundary in the periodic bicrystal. A bond joins atoms within 3.41 Å. An atom is disturbed if its neighbours lie, as a root mean square, over a tenth of the shortest bond from their places in either grain. So small an energy is sensitive to the k-points. ", "lattice_constants_A": [3.995, 3.995, 3.995], "energy_J_m2": 0.238, "excess_volume_A3_per_A2": 0.19, "repeat's_area_A2": 13.2, "the_boundary's_plane_is": "a mirror", "disturbed_atoms_per_nm2": 22.7, "net_bonds_missing_per_nm2": 7.6, "shortest_distances_A": {"bicrystal": {"Al–Al": 2.67}, "bulk": {"Al–Al": 2.82}}}, "structure_at_7.56_guests_per_nm2": {"guest's_place_among_the_atoms_between_counted_from_0": 6, "repeat_in_the_plane_A": [[2.8246, 0.0, 0.0], [1.4123, 4.6841, 0.0]], "lower_crystal": {"fills_the_heights_below_A": 4.315, "vectors_A": [[-2.8246, 0.0, 0.0], [1.4123, -4.6841, 0.0], [1.4123, -2.1292, 1.2044]], "atoms_A": [["Al", 0.708, 1.065, 6.122]]}, "atoms_between_A": [["Al", 2.12, 3.199, 4.928], ["Al", 0.707, 1.078, 6.125], ["Al", 3.532, 3.634, 7.339], ["Al", 2.119, 1.508, 8.544], ["Al", 2.119, 4.066, 9.732], ["Al", 0.707, 1.928, 10.947], ["Si", 3.531, 4.494, 12.017], ["Al", 2.119, 2.332, 13.324], ["Al", 3.531, 4.449, 14.595], ["Al", 0.707, 1.888, 15.745], ["Al", 2.119, 4.02, 16.995], ["Al", 2.119, 1.468, 18.179], ["Al", 3.531, 3.601, 19.398], ["Al", 0.707, 1.051, 20.612], ["Al", 2.119, 3.171, 21.8]], "upper_crystal": {"fills_the_heights_above_A": 22.418, "vectors_A": [[2.8246, 0.0, 0.0], [-1.4123, 4.6841, 0.0], [-1.4123, 2.1292, 1.2044]], "atoms_A": [["Al", 0.707, 1.039, 20.612]]}}, "run_times": ["r²SCAN relaxation between two leads, in our DFT code, 2 runs (27 atoms): 7 to 21 s each on 16 vCPUs (AMD EPYC, AMD EPYC 9755).", "r²SCAN relaxation of a bicrystal and its third vector, in our DFT code, 2 runs (154 atoms): 10 to 12 s each on one H100.", "r²SCAN relaxation between two leads, in our DFT code, 2 runs (81 to 189 atoms): 9 to 16 s each on one H100.", "r²SCAN transmission in our DFT code, 2 runs (117 to 273 atoms): 67 to 189 s each on one H100.", "PBEsol transmission in our DFT code, 2 runs (117 to 273 atoms): 70 to 183 s each on one H100.", "LAK transmission in our DFT code, 2 runs (117 to 273 atoms): 113 to 389 s each on one H100.", "r²SCAN transmission in our DFT code, 2 runs (39 atoms): 279 to 437 s each on 16 vCPUs (AMD EPYC 9755, Intel Xeon Platinum 8259CL).", "PBEsol transmission in our DFT code, 2 runs (39 atoms): 158 to 489 s each on 16 vCPUs (AMD EPYC 9755, Intel Xeon 6975P-C).", "LAK transmission in our DFT code, 2 runs (39 atoms): 260 to 812 s each on 16 vCPUs (AMD EPYC 9755, Intel Xeon 6975P-C).", "r²SCAN relaxation of a bicrystal and its third vector, in our DFT code, 4 runs (22 to 66 atoms): 7 to 62 s each on 16 vCPUs (AMD EPYC 9755, Intel Xeon)."]}